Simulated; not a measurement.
{"formula": "Ti2Mo4Al3C3", "space_group": "C2/c", "property": "orbital make-up of the electronic states", "method": {"name": "r²SCAN, with Löwdin's projections of the states", "program": "our DFT code", "known_error": "In our tests on 61 crystals, our DFT code and VASP agreed within 0.05 eV on a centre and 1 point on a share nine times in ten, but another choice of orbitals often changes a share by 10 to 60% of itself, and typically moves a centre by 0.1 eV, or by 0.3 for an early metal's d and 0.7 for a metal's p."}, "notes": ["Our DFT code projects the states on free atoms' orbitals, made orthogonal by Löwdin's method, and our own script averages over energy, so counts and shares are approximate.", "A shell's centre is the mean energy of the middle 80% of its filled states, over all its element's atoms, and its marks are the means around their 10% and 90% points. Its count includes its share of the bonds, so a formally empty shell has one too.", "Energies are from the Fermi level, and states are counted down to −17 eV. A shell may have gaps between its marks, so its centre is a mean and needn't be a level. Weight in a distant band can pull a mark far out, and the centre too.", "Densities of states are of both spins, and are converged to about 5%, except beside narrow peaks and in dips. Those at the Fermi level are averaged over about 0.1 eV, so beside a steep edge they take in its tail.", "The rest of the states lies in shells that aren't named, such as most elements' outer s, or in no orbital, as between the atoms. Most metals' empty p shells aren't projected on, so their neighbours' counts and shares take in part of that weight."], "values": {"filled_shells": {"Ti 3d": {"electrons_per_atom": 2.9, "centre_eV": -2.67, "lower_mark_eV": -6.9, "upper_mark_eV": -0.5}, "Mo 4d": {"electrons_per_atom": 5.2, "centre_eV": -3.42, "lower_mark_eV": -7.5, "upper_mark_eV": -0.7}, "Al 3p": {"electrons_per_atom": 2.2, "centre_eV": -3.37, "lower_mark_eV": -7.1, "upper_mark_eV": -1.4}, "C 2p": {"electrons_per_atom": 3.1, "centre_eV": -5.09, "lower_mark_eV": -6.6, "upper_mark_eV": -3.0}}, "states_at_the_fermi_level_per_eV_per_atom": 0.43, "mean_states_per_eV_per_atom_in_ranges_from_the_fermi_level": {"−1.5 to 0 eV": 0.42, "−0.3 to 0 eV": 0.42, "0 to 0.3 eV": 0.47, "0 to 1.5 eV": 0.56}, "shares_at_the_fermi_level_percent": {"Mo 4d": 64, "Ti 3d": 21, "Al 3p": 6, "C 2p": 4, "the rest": 4}, "states_at_the_fermi_level_per_eV_per_atom_of_its_element": {"Ti 3d": 0.54, "Mo 4d": 0.82, "Al 3p": 0.11, "C 2p": 0.075}}, "structure": {"cell": {"a": 9.036, "b": 5.227, "c": 13.847, "beta": 102.55}, "sites": [["Ti", "8f", 0.0539, 0.0841, 0.9095], ["Mo", "8f", 0.1118, 0.4174, 0.0862], ["Mo", "8f", 0.2211, 0.4164, 0.4138], ["Al", "4e", 0, 0.5671, 0.25], ["Al", "8f", 0.1749, 0.0915, 0.2499], ["C", "4c", 0.25, 0.25, 0], ["C", "8f", 0.0819, 0.2451, 0.5]], "relaxed_in": "r²SCAN", "starting_structure": "a calculated one from the Open Quantum Materials Database"}, "ground_state": {"method": "r²SCAN", "program": "our DFT code", "energy_above_hull_meV_per_atom": 100, "magnetic_order": "none"}, "notes_on_the_results": {"notes": ["Within 1.5 eV of the Fermi level the density of states, per eV and atom and averaged over about 0.1 eV, is highest (0.77) at the upper end of that range. Within 1.5 eV of the Fermi level it is lowest (0.32) at −0.90 eV."]}, "run_times": {"this_property": ["Our DFT code, r²SCAN single point with density of states (24 atoms, 192 k-points, 1,125-point k-mesh for the density of states): 80 s on 16 vCPUs (AMD EPYC)."]}}